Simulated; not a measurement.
{"material": "amorphous Si₀.₆Ba₀.₄O₁.₆ on GaN", "family": "amorphous insulators on GaN and silicon carbide", "design": {"channel": "GaN", "host": "Si", "guest": "Ba", "share": 0.4, "nitrogen": 0}, "what": "one periodic stack of amorphous Si₀.₆Ba₀.₄O₁.₆ and GaN(0001), with two interfaces", "formula": "Ba17Ga120H18N120O78Si26", "method": "Quenched from the melt with the learned potential PET-MAD, and partly relaxed in r²SCAN with the channel's inner planes held. The barriers use this stack's line-up, HSE06 edges for the channel, and dielectric-dependent PBE0 edges for the vibrating glass. The channel is two mirrored halves, whose backs are capped with hydrogen and face each other across a gap.", "check_against_measurements": {"summary": "Barriers for holes were compared with 18 photoemission values from three groups, mostly of simple oxides on GaN. A change of insulator within one group's values was 0.63 eV off, against 1.03 eV for predicting no change, but among the metal oxides alone it was hardly better than predicting no change. Barriers for electrons failed the same check (1.6 eV off, no better than no change), and oxynitrides, the interface's own dipole and the other properties are unchecked.", "properties": {"barrier for holes": {"bar": "missed, with an error in a change of 0.63 eV, where 0.5 was allowed and predicting no change gives 1.03", "least_change_taken_as_resolved": "0.65 eV"}}, "failed": {"barrier for electrons": "an error in a change of 1.63 eV, against a bar of 0.50 and 1.60 for predicting no change"}}, "known_limit": "Against 12 measured cases on GaN and SiC, ten of this method's conduction edges were within about 0.8 eV, as often high as low. MgO's was about 3 eV too low, and that of an oxide of Al and Ti 1.5 eV too high. So a change in the barrier for electrons between insulators was no better than predicting none.", "caveats": ["By our own rule, a cell is partly crystallised if its cations' strongest Bragg peak is over half a perfect crystal's. Glassy ones have 0.15 to 0.4 of it, and some lie between.", "The hybrid's gaps of these glasses can miss those of real films by about 2 eV either way. Silica's is 9.9 eV against a measured 8.9 (Afanas'ev and Stesmans, 2000), and MgO's barriers on GaN are 2.3 eV for holes and 0.1 for electrons, against a measured 1.2 and 2.8 (Supardan and colleagues, 2019)."], "against_photoemission": "This very pair wasn't compared. In the check's SiO₂ on GaN, the barrier for holes is within 0.1 eV of the median of 2 series of measurements (whose values span 1.2 eV). This design may miss by another amount.", "quench_ps": 13.8, "partly_crystallised": false, "strongest_bragg_peak_of_the_cations": 0.261, "barriers_ev": {"electrons": 2.886, "holes": 1.264}, "r2scan_gap_at_one_k_point_ev": 2.041, "largest_force_left_ev_angstrom": 0.047, "structure_from_learned_potential": {"lattice_angstrom": [[9.567, 5.524, 0.0], [-9.567, 5.524, 0.0], [0.0, 0.0, 49.618]], "sites_fractional": [["Ga", 0.9931, 0.4941, 0.5638], ["Ga", 0.1625, 0.8281, 0.5674], ["Ga", 0.9925, 0.9997, 0.5694], ["Ga", 0.1646, 0.3387, 0.5658], ["Ga", 0.3361, 0.6688, 0.565], ["Ga", 0.334, 0.1673, 0.5675], ["Ga", 0.5028, 0.5039, 0.559], ["Ga", 0.6657, 0.8378, 0.5668], ["Ga", 0.4978, 0.0027, 0.5647], ["Ga", 0.6699, 0.337, 0.5648], ["Ga", 0.8279, 0.6628, 0.5653], ["Ga", 0.8319, 0.1663, 0.5638], ["N", 0.1649, 0.663, 0.5532], ["N", 0.3265, 0.9979, 0.5532], ["N", 0.1647, 0.1669, 0.5558], ["N", 0.334, 0.5004, 0.5516], ["N", 0.5002, 0.8369, 0.5528], ["N", 0.5006, 0.3346, 0.5528], ["N", 0.6655, 0.6733, 0.5517], ["N", 0.8322, 0.9995, 0.5525], ["N", 0.6642, 0.1678, 0.5515], ["N", 0.83, 0.501, 0.5505], ["N", 0.9969, 0.8342, 0.5548], ["N", 0.9995, 0.3315, 0.5509], ["Ga", 0.1662, 0.6665, 0.5135], ["Ga", 0.3319, 0.9993, 0.5137], ["Ga", 0.1658, 0.166, 0.5147], ["Ga", 0.3318, 0.4998, 0.5122], ["Ga", 0.5008, 0.8342, 0.5134], ["Ga", 0.5002, 0.3318, 0.5127], ["Ga", 0.6683, 0.6694, 0.5124], ["Ga", 0.8337, 0.9999, 0.5135], ["Ga", 0.6666, 0.1667, 0.5128], ["Ga", 0.8327, 0.5, 0.5123], ["Ga", 0.0001, 0.8342, 0.5144], ["Ga", 0.9998, 0.333, 0.5125], ["N", 0.0, 0.5, 0.5002], ["N", 0.1667, 0.8333, 0.5002], ["N", 0.0, 0.0, 0.5002], ["N", 0.1667, 0.3333, 0.5002], ["N", 0.3333, 0.6667, 0.5002], ["N", 0.3333, 0.1667, 0.5002], ["N", 0.5, 0.5, 0.5002], ["N", 0.6667, 0.8333, 0.5002], ["N", 0.5, 0.0, 0.5002], ["N", 0.6667, 0.3333, 0.5002], ["N", 0.8333, 0.6667, 0.5002], ["N", 0.8333, 0.1667, 0.5002], ["Ga", 0.0, 0.5, 0.4608], ["Ga", 0.1667, 0.8333, 0.4608], ["Ga", 0.0, 0.0, 0.4608], ["Ga", 0.1667, 0.3333, 0.4608], ["Ga", 0.3333, 0.6667, 0.4608], ["Ga", 0.3333, 0.1667, 0.4608], ["Ga", 0.5, 0.5, 0.4608], ["Ga", 0.6667, 0.8333, 0.4608], ["Ga", 0.5, 0.0, 0.4608], ["Ga", 0.6667, 0.3333, 0.4608], ["Ga", 0.8333, 0.6667, 0.4608], ["Ga", 0.8333, 0.1667, 0.4608], ["N", 0.1667, 0.6667, 0.4479], ["N", 0.3333, 1.0, 0.4479], ["N", 0.1667, 0.1667, 0.4479], ["N", 0.3333, 0.5, 0.4479], ["N", 0.5, 0.8333, 0.4479], ["N", 0.5, 0.3333, 0.4479], ["N", 0.6667, 0.6667, 0.4479], ["N", 0.8333, 1.0, 0.4479], ["N", 0.6667, 0.1667, 0.4479], ["N", 0.8333, 0.5, 0.4479], ["N", 0.0, 0.8333, 0.4479], ["N", 1.0, 0.3333, 0.4479], ["Ga", 0.1667, 0.6667, 0.4084], ["Ga", 0.3333, 1.0, 0.4084], ["Ga", 0.1667, 0.1667, 0.4084], ["Ga", 0.3333, 0.5, 0.4084], ["Ga", 0.5, 0.8333, 0.4084], ["Ga", 0.5, 0.3333, 0.4084], ["Ga", 0.6667, 0.6667, 0.4084], ["Ga", 0.8333, 1.0, 0.4084], ["Ga", 0.6667, 0.1667, 0.4084], ["Ga", 0.8333, 0.5, 0.4084], ["Ga", 0.0, 0.8333, 0.4084], ["Ga", 1.0, 0.3333, 0.4084], ["N", 0.0, 0.5, 0.3955], ["N", 0.1667, 0.8333, 0.3955], ["N", 0.0, 0.0, 0.3955], ["N", 0.1667, 0.3333, 0.3955], ["N", 0.3333, 0.6667, 0.3955], ["N", 0.3333, 0.1667, 0.3955], ["N", 0.5, 0.5, 0.3955], ["N", 0.6667, 0.8333, 0.3955], ["N", 0.5, 0.0, 0.3955], ["N", 0.6667, 0.3333, 0.3955], ["N", 0.8333, 0.6667, 0.3955], ["N", 0.8333, 0.1667, 0.3955], ["Ga", 0.0, 0.5, 0.3561], ["Ga", 0.1667, 0.8333, 0.3561], ["Ga", 0.0, 0.0, 0.3561], ["Ga", 0.1667, 0.3333, 0.3561], ["Ga", 0.3333, 0.6667, 0.3561], ["Ga", 0.3333, 0.1667, 0.3561], ["Ga", 0.5, 0.5, 0.3561], ["Ga", 0.6667, 0.8333, 0.3561], ["Ga", 0.5, 0.0, 0.3561], ["Ga", 0.6667, 0.3333, 0.3561], ["Ga", 0.8333, 0.6667, 0.3561], ["Ga", 0.8333, 0.1667, 0.3561], ["N", 0.1667, 0.6667, 0.3432], ["N", 0.3333, 1.0, 0.3432], ["N", 0.1667, 0.1667, 0.3432], ["N", 0.3333, 0.5, 0.3432], ["N", 0.5, 0.8333, 0.3432], ["N", 0.5, 0.3333, 0.3432], ["N", 0.6667, 0.6667, 0.3432], ["N", 0.8333, 1.0, 0.3432], ["N", 0.6667, 0.1667, 0.3432], ["N", 0.8333, 0.5, 0.3432], ["N", 0.0, 0.8333, 0.3432], ["N", 1.0, 0.3333, 0.3432], ["H", 0.3333, 1.0, 0.3226], ["H", 0.1667, 0.1667, 0.3226], ["H", 0.3333, 0.5, 0.3226], ["H", 0.5, 0.8333, 0.3226], ["H", 0.6667, 0.6667, 0.3226], ["H", 0.6667, 0.1667, 0.3226], ["H", 0.8333, 0.5, 0.3226], ["H", 0.0, 0.8333, 0.3226], ["H", 1.0, 0.3333, 0.3226], ["Ga", 0.0004, 0.4997, 0.0018], ["Ga", 0.1665, 0.8306, 0.0009], ["Ga", 0.9995, 0.0021, 0.0012], ["Ga", 0.166, 0.3331, 0.0012], ["Ga", 0.334, 0.6646, 0.0013], ["Ga", 0.3319, 0.159, 0.0017], ["Ga", 0.5053, 0.4994, 0.9989], ["Ga", 0.668, 0.836, 1.0], ["Ga", 0.5001, 0.9969, 0.0026], ["Ga", 0.6601, 0.3274, 0.9988], ["Ga", 0.8343, 0.6757, 0.9964], ["Ga", 0.8344, 0.1707, 0.0006], ["N", 0.1663, 0.6638, 0.0142], ["N", 0.3316, 0.9931, 0.0148], ["N", 0.1683, 0.1669, 0.0129], ["N", 0.3376, 0.4985, 0.0122], ["N", 0.5007, 0.8304, 0.0133], ["N", 0.4981, 0.3304, 0.013], ["N", 0.6677, 0.668, 0.0124], ["N", 0.8327, 0.0039, 0.0136], ["N", 0.6669, 0.1687, 0.0134], ["N", 0.8293, 0.5011, 0.0092], ["N", 0.0007, 0.8336, 0.0128], ["N", 0.0013, 0.3356, 0.0146], ["Ga", 0.1669, 0.6667, 0.053], ["Ga", 0.3327, 0.9986, 0.0532], ["Ga", 0.1668, 0.1665, 0.0525], ["Ga", 0.3345, 0.4998, 0.0521], ["Ga", 0.5006, 0.8328, 0.0526], ["Ga", 0.5, 0.3333, 0.0522], ["Ga", 0.6672, 0.6669, 0.0517], ["Ga", 0.833, 0.0006, 0.0525], ["Ga", 0.6673, 0.1677, 0.0526], ["Ga", 0.8322, 0.5007, 0.0513], ["Ga", 0.9998, 0.8328, 0.052], ["Ga", 0.0001, 0.3334, 0.0531], ["N", 0.0, 0.5, 0.0652], ["N", 0.1667, 0.8333, 0.0652], ["N", 0.0, 0.0, 0.0652], ["N", 0.1667, 0.3333, 0.0652], ["N", 0.3333, 0.6667, 0.0652], ["N", 0.3333, 0.1667, 0.0652], ["N", 0.5, 0.5, 0.0652], ["N", 0.6667, 0.8333, 0.0652], ["N", 0.5, 0.0, 0.0652], ["N", 0.6667, 0.3333, 0.0652], ["N", 0.8333, 0.6667, 0.0652], ["N", 0.8333, 0.1667, 0.0652], ["Ga", 0.0, 0.5, 0.1047], ["Ga", 0.1667, 0.8333, 0.1047], ["Ga", 0.0, 0.0, 0.1047], ["Ga", 0.1667, 0.3333, 0.1047], ["Ga", 0.3333, 0.6667, 0.1047], ["Ga", 0.3333, 0.1667, 0.1047], ["Ga", 0.5, 0.5, 0.1047], ["Ga", 0.6667, 0.8333, 0.1047], ["Ga", 0.5, 0.0, 0.1047], ["Ga", 0.6667, 0.3333, 0.1047], ["Ga", 0.8333, 0.6667, 0.1047], ["Ga", 0.8333, 0.1667, 0.1047], ["N", 0.1667, 0.6667, 0.1176], ["N", 0.3333, 1.0, 0.1176], ["N", 0.1667, 0.1667, 0.1176], ["N", 0.3333, 0.5, 0.1176], ["N", 0.5, 0.8333, 0.1176], ["N", 0.5, 0.3333, 0.1176], ["N", 0.6667, 0.6667, 0.1176], ["N", 0.8333, 1.0, 0.1176], ["N", 0.6667, 0.1667, 0.1176], ["N", 0.8333, 0.5, 0.1176], ["N", 0.0, 0.8333, 0.1176], ["N", 1.0, 0.3333, 0.1176], ["Ga", 0.1667, 0.6667, 0.157], ["Ga", 0.3333, 1.0, 0.157], ["Ga", 0.1667, 0.1667, 0.157], ["Ga", 0.3333, 0.5, 0.157], ["Ga", 0.5, 0.8333, 0.157], ["Ga", 0.5, 0.3333, 0.157], ["Ga", 0.6667, 0.6667, 0.157], ["Ga", 0.8333, 1.0, 0.157], ["Ga", 0.6667, 0.1667, 0.157], ["Ga", 0.8333, 0.5, 0.157], ["Ga", 0.0, 0.8333, 0.157], ["Ga", 1.0, 0.3333, 0.157], ["N", 0.0, 0.5, 0.1699], ["N", 0.1667, 0.8333, 0.1699], ["N", 0.0, 0.0, 0.1699], ["N", 0.1667, 0.3333, 0.1699], ["N", 0.3333, 0.6667, 0.1699], ["N", 0.3333, 0.1667, 0.1699], ["N", 0.5, 0.5, 0.1699], ["N", 0.6667, 0.8333, 0.1699], ["N", 0.5, 0.0, 0.1699], ["N", 0.6667, 0.3333, 0.1699], ["N", 0.8333, 0.6667, 0.1699], ["N", 0.8333, 0.1667, 0.1699], ["Ga", 0.0, 0.5, 0.2094], ["Ga", 0.1667, 0.8333, 0.2094], ["Ga", 0.0, 0.0, 0.2094], ["Ga", 0.1667, 0.3333, 0.2094], ["Ga", 0.3333, 0.6667, 0.2094], ["Ga", 0.3333, 0.1667, 0.2094], ["Ga", 0.5, 0.5, 0.2094], ["Ga", 0.6667, 0.8333, 0.2094], ["Ga", 0.5, 0.0, 0.2094], ["Ga", 0.6667, 0.3333, 0.2094], ["Ga", 0.8333, 0.6667, 0.2094], ["Ga", 0.8333, 0.1667, 0.2094], ["N", 0.1667, 0.6667, 0.2223], ["N", 0.3333, 1.0, 0.2223], ["N", 0.1667, 0.1667, 0.2223], ["N", 0.3333, 0.5, 0.2223], ["N", 0.5, 0.8333, 0.2223], ["N", 0.5, 0.3333, 0.2223], ["N", 0.6667, 0.6667, 0.2223], ["N", 0.8333, 1.0, 0.2223], ["N", 0.6667, 0.1667, 0.2223], ["N", 0.8333, 0.5, 0.2223], ["N", 0.0, 0.8333, 0.2223], ["N", 1.0, 0.3333, 0.2223], ["H", 0.3333, 1.0, 0.2428], ["H", 0.1667, 0.1667, 0.2428], ["H", 0.3333, 0.5, 0.2428], ["H", 0.5, 0.8333, 0.2428], ["H", 0.6667, 0.6667, 0.2428], ["H", 0.6667, 0.1667, 0.2428], ["H", 0.8333, 0.5, 0.2428], ["H", 0.0, 0.8333, 0.2428], ["H", 1.0, 0.3333, 0.2428], ["O", 0.7841, 0.356, 0.7395], ["O", 0.3207, 0.4731, 0.8675], ["O", 0.6767, 0.8511, 0.6038], ["Si", 0.6027, 0.6043, 0.7209], ["Ba", 0.5383, 0.9133, 0.7809], ["Si", 0.5564, 0.3984, 0.9403], ["O", 0.6463, 0.2192, 0.7839], ["O", 0.3756, 0.9815, 0.7539], ["Si", 0.2689, 0.8367, 0.7403], ["O", 0.3206, 0.491, 0.6443], ["O", 0.4208, 0.3946, 0.7942], ["O", 0.6863, 0.4202, 0.8202], ["Ba", 0.7865, 0.4074, 0.6832], ["Ba", 0.9769, 0.499, 0.8344], ["O", 0.5788, 0.5445, 0.8506], ["O", 0.013, 0.2374, 0.6974], ["O", 0.7916, 0.9855, 0.6497], ["Si", 0.149, 0.3039, 0.7169], ["Si", 0.155, 0.7191, 0.8919], ["O", 0.4524, 0.0802, 0.9207], ["O", 0.8504, 0.6616, 0.8401], ["O", 0.8372, 0.725, 0.9605], ["O", 0.3029, 0.2657, 0.8411], ["O", 0.3559, 0.7454, 0.736], ["Si", 0.5012, 0.1575, 0.6159], ["O", 0.6595, 0.2888, 0.6031], ["O", 0.0139, 0.3343, 0.9204], ["Ba", 0.3033, 0.4625, 0.9222], ["Ba", 0.4326, 0.3565, 0.6624], ["Ba", 0.8113, 0.0005, 0.7091], ["O", 0.6772, 0.5003, 0.6477], ["O", 0.1526, 0.7992, 0.6037], ["O", 0.1152, 0.254, 0.7481], ["Si", 0.8355, 0.8672, 0.9512], ["O", 0.1355, 0.3308, 0.9648], ["O", 0.8504, 0.9017, 0.9193], ["Si", 0.2068, 0.3105, 0.859], ["Si", 0.2575, 0.5307, 0.6195], ["Ba", 0.495, 0.8675, 0.6406], ["O", 0.7471, 0.7492, 0.7253], ["O", 0.1722, 0.2214, 0.8865], ["O", 0.9773, 0.9985, 0.9647], ["Si", 0.7004, 0.5732, 0.8276], ["Si", 0.1698, 0.7401, 0.687], ["Ba", 0.5323, 0.8758, 0.9195], ["O", 0.2672, 0.2734, 0.7048], ["O", 0.4464, 0.6462, 0.7842], ["O", 0.5471, 0.529, 0.7514], ["O", 0.6718, 0.4569, 0.9174], ["O", 0.2304, 0.8662, 0.7097], ["O", 0.3854, 0.1922, 0.6034], ["O", 0.1539, 0.7873, 0.9644], ["O", 0.9578, 0.9999, 0.6063], ["Si", 0.4826, 0.6037, 0.8649], ["Si", 0.8123, 0.9062, 0.624], ["O", 0.3003, 0.7699, 0.874], ["O", 0.5327, 0.4952, 0.9622], ["Si", 0.789, 0.2629, 0.7637], ["O", 0.3167, 0.6653, 0.9641], ["O", 0.7693, 0.1099, 0.7558], ["O", 0.8158, 0.7747, 0.6375], ["O", 0.8293, 0.1799, 0.6003], ["Si", 0.7914, 0.6214, 0.6298], ["Si", 0.0024, 0.3385, 0.9519], ["O", 0.505, 0.1489, 0.6475], ["Ba", 0.1846, 0.5281, 0.7731], ["Si", 0.5185, 0.5551, 0.7825], ["Si", 0.1035, 0.7021, 0.6301], ["Ba", 0.0234, 0.2286, 0.6444], ["O", 0.3318, 0.1082, 0.9662], ["O", 0.5146, 0.0138, 0.9659], ["O", 0.1223, 0.8413, 0.898], ["O", 0.1535, 0.586, 0.6307], ["O", 0.6436, 0.0252, 0.8761], ["O", 0.234, 0.6783, 0.8226], ["Si", 0.3339, 0.2434, 0.8101], ["Si", 0.3406, 0.6371, 0.7115], ["O", 0.4897, 0.0174, 0.6017], ["Si", 0.8197, 0.311, 0.6129], ["O", 0.5347, 0.6592, 0.8947], ["O", 0.4618, 0.9318, 0.8342], ["O", 0.8416, 0.3072, 0.6442], ["Ba", 0.8863, 0.6226, 0.7431], ["O", 0.7314, 0.0141, 0.824], ["O", 0.0209, 0.5837, 0.8807], ["O", 0.072, 0.2942, 0.8435], ["O", 0.4726, 0.7159, 0.8457], ["O", 0.2968, 0.697, 0.6857], ["O", 0.2053, 0.1405, 0.7926], ["O", 0.7529, 0.5964, 0.598], ["O", 0.2068, 0.6758, 0.9207], ["Ba", 0.9052, 0.1357, 0.8878], ["O", 0.6104, 0.4835, 0.705], ["O", 0.1689, 0.389, 0.6011], ["O", 0.9206, 0.3492, 0.7844], ["O", 0.6671, 0.625, 0.7992], ["O", 0.184, 0.802, 0.6566], ["Ba", 0.3649, 0.2114, 0.7456], ["O", 0.9273, 0.4528, 0.5978], ["Si", 0.6285, 0.0311, 0.844], ["Ba", 0.8354, 0.6803, 0.8935], ["Ba", 0.4975, 0.2433, 0.8807], ["O", 0.2206, 0.4816, 0.7198], ["O", 0.3709, 0.6616, 0.6011], ["Ba", 0.9706, 0.1388, 0.7941], ["Si", 0.6108, 0.2556, 0.813], ["O", 0.8544, 0.2315, 0.9655], ["O", 0.94, 0.6292, 0.637], ["O", 0.49, 0.6463, 0.7073], ["O", 0.6557, 0.195, 0.8388], ["O", 0.444, 0.1871, 0.8147], ["O", 0.6918, 0.8584, 0.963], ["Ba", 0.1639, 0.0457, 0.9254], ["Si", 0.1783, 0.6661, 0.9527], ["O", 0.5928, 0.2874, 0.9603], ["Si", 0.3558, 0.7667, 0.8433], ["Si", 0.4698, 0.1177, 0.9518], ["O", 0.021, 0.6213, 0.697], ["O", 0.4083, 0.3037, 0.9253], ["O", 0.1349, 0.7293, 0.7576], ["O", 0.0389, 0.5072, 0.9622]]}, "structure_after_r2scan": {"lattice_angstrom": [[9.567, 5.524, 0.0], [-9.567, 5.524, 0.0], [0.0, 0.0, 49.618]], "sites_fractional": [["Ga", 0.9942, 0.4935, 0.564], ["Ga", 0.1646, 0.8284, 0.5668], ["Ga", 0.9932, 0.9984, 0.5691], ["Ga", 0.165, 0.3385, 0.5658], ["Ga", 0.3374, 0.6678, 0.5653], ["Ga", 0.3353, 0.1669, 0.5674], ["Ga", 0.5039, 0.5036, 0.5597], ["Ga", 0.6669, 0.8371, 0.5666], ["Ga", 0.4988, 0.0024, 0.5647], ["Ga", 0.6713, 0.3365, 0.5651], ["Ga", 0.8291, 0.6621, 0.5651], ["Ga", 0.8326, 0.1656, 0.5637], ["N", 0.1662, 0.6622, 0.5532], ["N", 0.3281, 0.9983, 0.5529], ["N", 0.1657, 0.1668, 0.5559], ["N", 0.335, 0.4997, 0.5517], ["N", 0.5009, 0.8363, 0.5529], ["N", 0.5022, 0.3346, 0.5529], ["N", 0.6667, 0.6725, 0.5518], ["N", 0.8332, 0.9992, 0.5524], ["N", 0.6651, 0.1677, 0.5515], ["N", 0.8311, 0.5001, 0.5506], ["N", 0.998, 0.8334, 0.5546], ["N", 0.0001, 0.3312, 0.5509], ["Ga", 0.1664, 0.6662, 0.5136], ["Ga", 0.3322, 0.9995, 0.5137], ["Ga", 0.1659, 0.166, 0.5148], ["Ga", 0.3321, 0.4998, 0.5125], ["Ga", 0.5008, 0.8342, 0.5135], ["Ga", 0.5005, 0.332, 0.5129], ["Ga", 0.6682, 0.6692, 0.5125], ["Ga", 0.8338, 0.9998, 0.5135], ["Ga", 0.6667, 0.1667, 0.5128], ["Ga", 0.8328, 0.4998, 0.5124], ["Ga", 0.0, 0.834, 0.5144], ["Ga", 0.9999, 0.333, 0.5126], ["N", 0.0, 0.5, 0.5002], ["N", 0.1667, 0.8333, 0.5002], ["N", 0.0, 0.0, 0.5002], ["N", 0.1667, 0.3333, 0.5002], ["N", 0.3333, 0.6667, 0.5002], ["N", 0.3333, 0.1667, 0.5002], ["N", 0.5, 0.5, 0.5002], ["N", 0.6667, 0.8333, 0.5002], ["N", 0.5, 0.0, 0.5002], ["N", 0.6667, 0.3333, 0.5002], ["N", 0.8333, 0.6667, 0.5002], ["N", 0.8333, 0.1667, 0.5002], ["Ga", 0.0, 0.5, 0.4608], ["Ga", 0.1667, 0.8333, 0.4608], ["Ga", 0.0, 0.0, 0.4608], ["Ga", 0.1667, 0.3333, 0.4608], ["Ga", 0.3333, 0.6667, 0.4608], ["Ga", 0.3333, 0.1667, 0.4608], ["Ga", 0.5, 0.5, 0.4608], ["Ga", 0.6667, 0.8333, 0.4608], ["Ga", 0.5, 0.0, 0.4608], ["Ga", 0.6667, 0.3333, 0.4608], ["Ga", 0.8333, 0.6667, 0.4608], ["Ga", 0.8333, 0.1667, 0.4608], ["N", 0.1667, 0.6667, 0.4479], ["N", 0.3333, 1.0, 0.4479], ["N", 0.1667, 0.1667, 0.4479], ["N", 0.3333, 0.5, 0.4479], ["N", 0.5, 0.8333, 0.4479], ["N", 0.5, 0.3333, 0.4479], ["N", 0.6667, 0.6667, 0.4479], ["N", 0.8333, 1.0, 0.4479], ["N", 0.6667, 0.1667, 0.4479], ["N", 0.8333, 0.5, 0.4479], ["N", 0.0, 0.8333, 0.4479], ["N", 1.0, 0.3333, 0.4479], ["Ga", 0.1667, 0.6667, 0.4084], ["Ga", 0.3333, 1.0, 0.4084], ["Ga", 0.1667, 0.1667, 0.4084], ["Ga", 0.3333, 0.5, 0.4084], ["Ga", 0.5, 0.8333, 0.4084], ["Ga", 0.5, 0.3333, 0.4084], ["Ga", 0.6667, 0.6667, 0.4084], ["Ga", 0.8333, 1.0, 0.4084], ["Ga", 0.6667, 0.1667, 0.4084], ["Ga", 0.8333, 0.5, 0.4084], ["Ga", 0.0, 0.8333, 0.4084], ["Ga", 1.0, 0.3333, 0.4084], ["N", 0.0, 0.5, 0.3955], ["N", 0.1667, 0.8333, 0.3955], ["N", 0.0, 0.0, 0.3955], ["N", 0.1667, 0.3333, 0.3955], ["N", 0.3333, 0.6667, 0.3955], ["N", 0.3333, 0.1667, 0.3955], ["N", 0.5, 0.5, 0.3955], ["N", 0.6667, 0.8333, 0.3955], ["N", 0.5, 0.0, 0.3955], ["N", 0.6667, 0.3333, 0.3955], ["N", 0.8333, 0.6667, 0.3955], ["N", 0.8333, 0.1667, 0.3955], ["Ga", 0.0, 0.5, 0.3561], ["Ga", 0.1667, 0.8333, 0.3561], ["Ga", 0.0, 0.0, 0.3561], ["Ga", 0.1667, 0.3333, 0.3561], ["Ga", 0.3333, 0.6667, 0.3561], ["Ga", 0.3333, 0.1667, 0.3561], ["Ga", 0.5, 0.5, 0.3561], ["Ga", 0.6667, 0.8333, 0.3561], ["Ga", 0.5, 0.0, 0.3561], ["Ga", 0.6667, 0.3333, 0.3561], ["Ga", 0.8333, 0.6667, 0.3561], ["Ga", 0.8333, 0.1667, 0.3561], ["N", 0.1667, 0.6667, 0.3432], ["N", 0.3333, 1.0, 0.3432], ["N", 0.1667, 0.1667, 0.3432], ["N", 0.3333, 0.5, 0.3432], ["N", 0.5, 0.8333, 0.3432], ["N", 0.5, 0.3333, 0.3432], ["N", 0.6667, 0.6667, 0.3432], ["N", 0.8333, 1.0, 0.3432], ["N", 0.6667, 0.1667, 0.3432], ["N", 0.8333, 0.5, 0.3432], ["N", 0.0, 0.8333, 0.3432], ["N", 1.0, 0.3333, 0.3432], ["H", 0.3333, 1.0, 0.3226], ["H", 0.1667, 0.1667, 0.3226], ["H", 0.3333, 0.5, 0.3226], ["H", 0.5, 0.8333, 0.3226], ["H", 0.6667, 0.6667, 0.3226], ["H", 0.6667, 0.1667, 0.3226], ["H", 0.8333, 0.5, 0.3226], ["H", 0.0, 0.8333, 0.3226], ["H", 1.0, 0.3333, 0.3226], ["Ga", 0.0009, 0.4999, 0.0012], ["Ga", 0.1666, 0.8307, 0.0005], ["Ga", 0.9997, 0.0024, 0.0008], ["Ga", 0.1661, 0.3334, 0.0008], ["Ga", 0.3348, 0.6653, 0.001], ["Ga", 0.3316, 0.1594, 0.0017], ["Ga", 0.5062, 0.4999, 0.9989], ["Ga", 0.6688, 0.8367, 0.9995], ["Ga", 0.5004, 0.9973, 0.0025], ["Ga", 0.6603, 0.3275, 0.9987], ["Ga", 0.8345, 0.6765, 0.9961], ["Ga", 0.8349, 0.1714, 0.0004], ["N", 0.1666, 0.6639, 0.014], ["N", 0.3316, 0.9933, 0.0147], ["N", 0.1681, 0.1674, 0.0128], ["N", 0.3379, 0.4989, 0.012], ["N", 0.5015, 0.8309, 0.0132], ["N", 0.4985, 0.3306, 0.013], ["N", 0.6684, 0.6689, 0.0123], ["N", 0.8332, 0.0046, 0.0134], ["N", 0.6675, 0.1691, 0.0134], ["N", 0.83, 0.5017, 0.009], ["N", 0.0013, 0.8342, 0.0126], ["N", 0.0019, 0.3365, 0.0144], ["Ga", 0.1668, 0.6667, 0.0528], ["Ga", 0.3326, 0.9985, 0.0531], ["Ga", 0.1666, 0.1666, 0.0523], ["Ga", 0.3345, 0.4997, 0.0519], ["Ga", 0.5007, 0.8328, 0.0525], ["Ga", 0.5, 0.3334, 0.0522], ["Ga", 0.6673, 0.6672, 0.0516], ["Ga", 0.833, 0.0007, 0.0523], ["Ga", 0.6674, 0.1677, 0.0525], ["Ga", 0.8323, 0.5009, 0.0511], ["Ga", 0.9998, 0.8329, 0.0518], ["Ga", 0.0002, 0.3336, 0.0529], ["N", 0.0, 0.5, 0.0652], ["N", 0.1667, 0.8333, 0.0652], ["N", 0.0, 0.0, 0.0652], ["N", 0.1667, 0.3333, 0.0652], ["N", 0.3333, 0.6667, 0.0652], ["N", 0.3333, 0.1667, 0.0652], ["N", 0.5, 0.5, 0.0652], ["N", 0.6667, 0.8333, 0.0652], ["N", 0.5, 0.0, 0.0652], ["N", 0.6667, 0.3333, 0.0652], ["N", 0.8333, 0.6667, 0.0652], ["N", 0.8333, 0.1667, 0.0652], ["Ga", 0.0, 0.5, 0.1047], ["Ga", 0.1667, 0.8333, 0.1047], ["Ga", 0.0, 0.0, 0.1047], ["Ga", 0.1667, 0.3333, 0.1047], ["Ga", 0.3333, 0.6667, 0.1047], ["Ga", 0.3333, 0.1667, 0.1047], ["Ga", 0.5, 0.5, 0.1047], ["Ga", 0.6667, 0.8333, 0.1047], ["Ga", 0.5, 0.0, 0.1047], ["Ga", 0.6667, 0.3333, 0.1047], ["Ga", 0.8333, 0.6667, 0.1047], ["Ga", 0.8333, 0.1667, 0.1047], ["N", 0.1667, 0.6667, 0.1176], ["N", 0.3333, 1.0, 0.1176], ["N", 0.1667, 0.1667, 0.1176], ["N", 0.3333, 0.5, 0.1176], ["N", 0.5, 0.8333, 0.1176], ["N", 0.5, 0.3333, 0.1176], ["N", 0.6667, 0.6667, 0.1176], ["N", 0.8333, 1.0, 0.1176], ["N", 0.6667, 0.1667, 0.1176], ["N", 0.8333, 0.5, 0.1176], ["N", 0.0, 0.8333, 0.1176], ["N", 1.0, 0.3333, 0.1176], ["Ga", 0.1667, 0.6667, 0.157], ["Ga", 0.3333, 1.0, 0.157], ["Ga", 0.1667, 0.1667, 0.157], ["Ga", 0.3333, 0.5, 0.157], ["Ga", 0.5, 0.8333, 0.157], ["Ga", 0.5, 0.3333, 0.157], ["Ga", 0.6667, 0.6667, 0.157], ["Ga", 0.8333, 1.0, 0.157], ["Ga", 0.6667, 0.1667, 0.157], ["Ga", 0.8333, 0.5, 0.157], ["Ga", 0.0, 0.8333, 0.157], ["Ga", 1.0, 0.3333, 0.157], ["N", 0.0, 0.5, 0.1699], ["N", 0.1667, 0.8333, 0.1699], ["N", 0.0, 0.0, 0.1699], ["N", 0.1667, 0.3333, 0.1699], ["N", 0.3333, 0.6667, 0.1699], ["N", 0.3333, 0.1667, 0.1699], ["N", 0.5, 0.5, 0.1699], ["N", 0.6667, 0.8333, 0.1699], ["N", 0.5, 0.0, 0.1699], ["N", 0.6667, 0.3333, 0.1699], ["N", 0.8333, 0.6667, 0.1699], ["N", 0.8333, 0.1667, 0.1699], ["Ga", 0.0, 0.5, 0.2094], ["Ga", 0.1667, 0.8333, 0.2094], ["Ga", 0.0, 0.0, 0.2094], ["Ga", 0.1667, 0.3333, 0.2094], ["Ga", 0.3333, 0.6667, 0.2094], ["Ga", 0.3333, 0.1667, 0.2094], ["Ga", 0.5, 0.5, 0.2094], ["Ga", 0.6667, 0.8333, 0.2094], ["Ga", 0.5, 0.0, 0.2094], ["Ga", 0.6667, 0.3333, 0.2094], ["Ga", 0.8333, 0.6667, 0.2094], ["Ga", 0.8333, 0.1667, 0.2094], ["N", 0.1667, 0.6667, 0.2223], ["N", 0.3333, 1.0, 0.2223], ["N", 0.1667, 0.1667, 0.2223], ["N", 0.3333, 0.5, 0.2223], ["N", 0.5, 0.8333, 0.2223], ["N", 0.5, 0.3333, 0.2223], ["N", 0.6667, 0.6667, 0.2223], ["N", 0.8333, 1.0, 0.2223], ["N", 0.6667, 0.1667, 0.2223], ["N", 0.8333, 0.5, 0.2223], ["N", 0.0, 0.8333, 0.2223], ["N", 1.0, 0.3333, 0.2223], ["H", 0.3333, 1.0, 0.2428], ["H", 0.1667, 0.1667, 0.2428], ["H", 0.3333, 0.5, 0.2428], ["H", 0.5, 0.8333, 0.2428], ["H", 0.6667, 0.6667, 0.2428], ["H", 0.6667, 0.1667, 0.2428], ["H", 0.8333, 0.5, 0.2428], ["H", 0.0, 0.8333, 0.2428], ["H", 1.0, 0.3333, 0.2428], ["O", 0.8185, 0.3714, 0.7391], ["O", 0.329, 0.4743, 0.8664], ["O", 0.6782, 0.849, 0.6035], ["Si", 0.6105, 0.6114, 0.7225], ["Ba", 0.5454, 0.9309, 0.7814], ["Si", 0.5601, 0.4006, 0.9405], ["O", 0.6667, 0.2382, 0.7825], ["O", 0.3909, 0.993, 0.7522], ["Si", 0.2852, 0.8472, 0.7387], ["O", 0.3167, 0.4823, 0.6443], ["O", 0.417, 0.4175, 0.7971], ["O", 0.6991, 0.4362, 0.8189], ["Ba", 0.8059, 0.4137, 0.6835], ["Ba", 0.9886, 0.5144, 0.8326], ["O", 0.5905, 0.5559, 0.8502], ["O", 0.0153, 0.2422, 0.6981], ["O", 0.7932, 0.9862, 0.649], ["Si", 0.1552, 0.3126, 0.7167], ["Si", 0.1571, 0.7196, 0.8915], ["O", 0.4471, 0.0773, 0.921], ["O", 0.8616, 0.6782, 0.8391], ["O", 0.8384, 0.7262, 0.9603], ["O", 0.3168, 0.2625, 0.8424], ["O", 0.3717, 0.7562, 0.7342], ["Si", 0.5038, 0.1578, 0.616], ["O", 0.6628, 0.2873, 0.6033], ["O", 0.0113, 0.3304, 0.9197], ["Ba", 0.3034, 0.4616, 0.9212], ["Ba", 0.4458, 0.3658, 0.664], ["Ba", 0.8125, 0.009, 0.7111], ["O", 0.6889, 0.4958, 0.6475], ["O", 0.1627, 0.8056, 0.603], ["O", 0.1284, 0.2701, 0.7482], ["Si", 0.8368, 0.8683, 0.9507], ["O", 0.1354, 0.3304, 0.9643], ["O", 0.8525, 0.9015, 0.9188], ["Si", 0.2175, 0.3096, 0.859], ["Si", 0.259, 0.5296, 0.6197], ["Ba", 0.5043, 0.8738, 0.6405], ["O", 0.7489, 0.7593, 0.7289], ["O", 0.1769, 0.2253, 0.887], ["O", 0.9782, 0.9996, 0.9643], ["Si", 0.7111, 0.5876, 0.827], ["Si", 0.1863, 0.7515, 0.6857], ["Ba", 0.5305, 0.8776, 0.9194], ["O", 0.2718, 0.28, 0.7044], ["O", 0.4611, 0.6705, 0.7832], ["O", 0.5394, 0.529, 0.7519], ["O", 0.6786, 0.4568, 0.9181], ["O", 0.248, 0.8784, 0.708], ["O", 0.3886, 0.1928, 0.6032], ["O", 0.1539, 0.7862, 0.9641], ["O", 0.9586, 0.9938, 0.6061], ["Si", 0.4891, 0.6079, 0.8648], ["Si", 0.813, 0.9036, 0.6239], ["O", 0.3039, 0.7724, 0.874], ["O", 0.5368, 0.4973, 0.9624], ["Si", 0.8113, 0.2761, 0.764], ["O", 0.318, 0.6666, 0.9638], ["O", 0.7838, 0.119, 0.7568], ["O", 0.8118, 0.771, 0.6381], ["O", 0.8314, 0.178, 0.6001], ["Si", 0.7978, 0.622, 0.6298], ["Si", 0.0017, 0.3366, 0.9511], ["O", 0.5082, 0.1482, 0.6476], ["Ba", 0.1973, 0.5328, 0.7716], ["Si", 0.5232, 0.5701, 0.783], ["Si", 0.1142, 0.7106, 0.6296], ["Ba", 0.0319, 0.2253, 0.6451], ["O", 0.3291, 0.109, 0.9663], ["O", 0.5111, 0.0128, 0.9659], ["O", 0.1232, 0.841, 0.8977], ["O", 0.1603, 0.5917, 0.6305], ["O", 0.639, 0.0543, 0.8782], ["O", 0.2445, 0.6889, 0.8219], ["Si", 0.3417, 0.2587, 0.8102], ["Si", 0.3519, 0.6442, 0.7101], ["O", 0.4912, 0.0178, 0.6015], ["Si", 0.8236, 0.3094, 0.6131], ["O", 0.5378, 0.6606, 0.8948], ["O", 0.4695, 0.94, 0.8349], ["O", 0.8488, 0.3052, 0.6442], ["Ba", 0.9031, 0.6355, 0.7405], ["O", 0.7474, 0.03, 0.8301], ["O", 0.024, 0.5842, 0.88], ["O", 0.0839, 0.2903, 0.8426], ["O", 0.4794, 0.7223, 0.8461], ["O", 0.3117, 0.7066, 0.684], ["O", 0.2113, 0.157, 0.7929], ["O", 0.7574, 0.5979, 0.598], ["O", 0.2083, 0.6758, 0.9203], ["Ba", 0.9068, 0.1335, 0.8848], ["O", 0.6346, 0.4997, 0.7067], ["O", 0.1669, 0.3896, 0.601], ["O", 0.9375, 0.3554, 0.786], ["O", 0.6744, 0.6381, 0.7987], ["O", 0.1987, 0.8141, 0.6554], ["Ba", 0.3616, 0.217, 0.7465], ["O", 0.9292, 0.452, 0.598], ["Si", 0.6318, 0.0474, 0.8458], ["Ba", 0.8387, 0.6815, 0.8933], ["Ba", 0.5169, 0.2471, 0.8821], ["O", 0.2265, 0.4907, 0.7178], ["O", 0.3754, 0.6583, 0.6012], ["Ba", 0.973, 0.1373, 0.7961], ["Si", 0.6222, 0.2727, 0.8109], ["O", 0.8547, 0.2322, 0.9653], ["O", 0.9513, 0.6408, 0.6364], ["O", 0.4982, 0.6461, 0.7062], ["O", 0.6551, 0.2056, 0.8371], ["O", 0.4564, 0.2072, 0.8087], ["O", 0.6929, 0.8594, 0.9626], ["Ba", 0.1657, 0.0484, 0.9244], ["Si", 0.1793, 0.6658, 0.9523], ["O", 0.5912, 0.2859, 0.9604], ["Si", 0.3633, 0.7735, 0.8433], ["Si", 0.4666, 0.1172, 0.952], ["O", 0.0372, 0.6332, 0.6954], ["O", 0.4133, 0.3075, 0.9252], ["O", 0.1508, 0.7404, 0.7558], ["O", 0.0403, 0.5066, 0.9617]]}, "definitions": "The barrier for holes is the channel's valence edge less the insulator's, and that for electrons is the insulator's conduction edge less the channel's. By our own rule, the glass's valence edge passes over one filled level for every 20 anions, which in oxides usually puts it 0.2 to 0.7 eV under the highest, and with nitrogen can put it further. Its conduction edge passes over up to as many empty levels that are spread over fewer than ten atoms.", "run_times": ["r²SCAN and HSE06 on the channel's crystal (4 atoms): 11 s on 16 vCPUs (Intel Xeon).", "melt, quench and vibrations of the glass with PET-MAD, 6 runs (104 atoms): 977 to 2,021 s each on 4 vCPUs (AMD EPYC, Intel Xeon).", "r²SCAN relaxation of the glass in the DFT code, 6 runs (104 atoms): 149 to 1,485 s each on 16 vCPUs (AMD EPYC, Intel Xeon).", "levels of the glass in the DFT code, once with HSE06 and twice with dielectric-dependent PBE0, 6 runs (104 atoms): 160 to 282 s each on 16 vCPUs (AMD EPYC).", "melt and quench of the insulator on the channel with PET-MAD, 10 runs (289 atoms): 1,149 to 2,038 s each on 16 vCPUs (AMD EPYC).", "r²SCAN relaxation of the stack in the DFT code, 10 runs (379 atoms): 399 to 602 s each on 16 vCPUs (AMD EPYC)."]}